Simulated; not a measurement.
{"formula": "C12H22N6O10", "space_group": "P-1", "property": "orbital make-up of the electronic states", "method": {"name": "r²SCAN+rVV10, with Löwdin's projections of the states", "program": "our DFT code", "known_error": "In our tests on 61 crystals, our DFT code and VASP agreed within 0.05 eV on a centre and 1 point on a share nine times in ten, but another choice of orbitals often changes a share by 10 to 60% of itself, and typically moves a centre by 0.1 eV, or by 0.3 for an early metal's d and 0.7 for a metal's p."}, "notes": ["Our DFT code projects the states on free atoms' orbitals, made orthogonal by Löwdin's method, and our own script averages over energy, so counts and shares are approximate.", "A shell's centre is the mean energy of the middle 80% of its filled states, over all its element's atoms, and its marks are the means around their 10% and 90% points. Its count includes its share of the bonds, so a formally empty shell has one too.", "Energies are from the valence-band top, and states are counted down to −12 eV. A shell may have gaps between its marks, so its centre is a mean and needn't be a level. Weight in a distant band can pull a mark far out, and the centre too.", "The shares of the highest filled and the lowest empty state are means over any states that are degenerate with them. Those within 0.3 eV can differ, since a flatter band nearby can outweigh that state.", "The rest of the states lies in shells that aren't named, such as most elements' outer s, or in no orbital, as between the atoms.", "The remaining notes are on the crystal's structure and ground state.", "In a crystal of molecules, the gap in r²SCAN+rVV10 was typically 35 to 45% narrower than by G₀W₀ in our tests."], "caution": "Some of these results are doubtful; see the notes after them.", "structure": {"cell": {"a": 6.081, "b": 7.124, "c": 10.116, "alpha": 97.91, "beta": 96.54, "gamma": 90.49}, "sites": [["C", "2i", 0.0352, 0.1141, 0.1306], ["C", "2i", 0.1932, 0.966, 0.9299], ["C", "2i", 0.2553, 0.6706, 0.4811], ["C", "2i", 0.3841, 0.2465, 0.6287], ["C", "2i", 0.427, 0.6737, 0.2929], ["C", "2i", 0.444, 0.7496, 0.5601], ["H", "2i", 0.02, 0.6005, 0.2159], ["H", "2i", 0.0201, 0.2548, 0.1866], ["H", "2i", 0.0826, 0.3257, 0.9188], ["H", "2i", 0.1082, 0.6406, 0.5268], ["H", "2i", 0.1459, 0.0965, 0.4051], ["H", "2i", 0.2379, 0.2105, 0.6728], ["H", "2i", 0.2841, 1.0068, 0.8507], ["H", "2i", 0.2805, 0.5819, 0.8797], ["H", "2i", 0.323, 0.1943, 0.0632], ["H", "2i", 0.419, 0.6462, 0.1843], ["H", "2i", 0.4497, 0.78, 0.6686], ["O", "2i", 0.0221, 0.0278, 0.3425], ["O", "2i", 0.0967, 0.4227, 0.8608], ["O", "2i", 0.1357, 0.9936, 0.2225], ["O", "2i", 0.3192, 0.8242, 0.9922], ["O", "2i", 0.3899, 0.6901, 0.8843], ["N", "2i", 0.1754, 0.1266, 0.0284], ["N", "2i", 0.2467, 0.632, 0.3478], ["N", "2i", 0.3759, 0.209, 0.4954]], "relaxed_in": "r²SCAN+rVV10", "starting_structure": "a measured one from the Crystallography Open Database"}, "values": {"filled_shells": {"C 2p": {"electrons_per_atom": 2.6, "centre_eV": -5.71, "lower_mark_eV": -10.4, "upper_mark_eV": -1.4}, "H 1s": {"electrons_per_atom": 0.6, "centre_eV": -6.23, "lower_mark_eV": -10.0, "upper_mark_eV": -2.6}, "O 2p": {"electrons_per_atom": 4.5, "centre_eV": -3.73, "lower_mark_eV": -7.8, "upper_mark_eV": -0.5}, "N 2p": {"electrons_per_atom": 3.7, "centre_eV": -4.48, "lower_mark_eV": -10.2, "upper_mark_eV": -0.8}}, "shares_within_0.3_eV_of_the_valence_band_top_percent": {"O 2p": 72, "N 2p": 13, "C 2p": 7, "H 1s": 4, "the rest": 4}, "shares_within_0.3_eV_of_the_conduction_band_bottom_percent": {"N 2p": 56, "C 2p": 38, "O 2p": 1, "the rest": 4}, "shares_of_the_highest_filled_state_percent": {"O 2p": 71, "N 2p": 11, "C 2p": 9, "H 1s": 5, "the rest": 4}, "shares_of_the_lowest_empty_state_percent": {"N 2p": 56, "C 2p": 38, "O 2p": 2, "the rest": 4}}, "ground_state": {"method": "r²SCAN+rVV10", "program": "our DFT code", "energy_above_hull_meV_per_atom": 449, "magnetic_order": "none"}, "notes_on_the_results": {"notes": ["What a shell has below the lowest energy that is counted, as in the 2s bands of N, O and F, is left out, so its count can be short. That limit may run through a band here, so the marks and centres of C 2p, H 1s and N 2p may depend on it.", "The remaining notes are on the crystal's structure and ground state.", "Its volume ends 6% smaller than in the measured structure from which it began. The calculation leaves out thermal and zero-point expansion."]}, "run_times": {"this_property": ["Our DFT code, r²SCAN+rVV10 single point with density of states (50 atoms, 48 k-points, 432-point k-mesh for the density of states): 91 s on 16 vCPUs (Intel Xeon)."]}}